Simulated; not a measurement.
{"formula": "PbFe2V2O8F2", "space_group": "C2/m", "property": "effective masses", "method": {"name": "r²SCAN+U without spin–orbit coupling or phonons, as the bare bands' conductivity masses, averaged over each edge's carriers at 300 K", "program": "The DFT code and BoltzTraP2 26.3.1"}, "notes": ["A carrier's mass is the harmonic mean over directions.", "The distance to the next band is the least at one k-point, among the states within 0.1 eV of the edge.", "Spin–orbit coupling on its heavy atoms can change the masses markedly.", "The moments are held in their order, which a real crystal may have lost at 300 K. Another order, even of nearly the same energy, can halve or double a heavy mass.", "Values are capped at 50 mₑ. A heavier mass is only rough, and the interpolation's noise can make it far too light.", "These masses can depend strongly on the U, and with the same U two codes differed by a quarter in one of our tests. Real carriers in such a crystal may hop as small polarons, which are left out.", "The remaining notes are on the crystal's structure and ground state.", "In our tests on oxides, the gap in r²SCAN with a U missed measured ones by 0.5 eV on average, and was about as often too wide as too narrow.", "r²SCAN+U can choose the wrong magnetic order, or give one to a crystal that really has none."], "caution": "Some of these results are doubtful; see the notes after them.", "structure": {"cell": {"a": 9.14, "b": 6.14, "c": 7.779, "beta": 113.58}, "sites": [["Pb", "2a", 0, 0, 0], ["Fe", "4f", 0.25, 0.25, 0.5], ["V", "4i", 0.4314, 0, 0.2354], ["O", "4i", 0.2934, 0, 0.0228], ["O", "4i", 0.3275, 0, 0.3889], ["O", "8j", 0.0496, 0.2708, 0.2681], ["F", "4i", 0.165, 0, 0.5892]], "relaxed_in": "r²SCAN+U (U = 2.5 eV on Fe and 1 eV on V)", "starting_structure": "a calculated one from the Materials Project"}, "values": {"electron_mass_mₑ": 9.2, "electron_masses_by_direction_mₑ": {"along a": 4.8, "along b": 8.4, "normal to the ab plane": "over 50"}, "electron_density_of_states_mass_mₑ": 11, "effective_density_of_conduction_states_at_300_K_per_cm3": 9.5e+20, "distance_to_the_next_conduction_band_of_its_spin_eV": 0.0, "hole_mass_mₑ": 3.2, "hole_masses_by_direction_mₑ": {"at 17° from the normal to the ab plane": 1.8, "at 17° from a": 3.8, "along b": 6.9}, "hole_density_of_states_mass_mₑ": 3.8, "effective_density_of_valence_states_at_300_K_per_cm3": 1.8e+20, "distance_to_the_next_valence_band_of_its_spin_eV": 0.0}, "ground_state": {"method": "r²SCAN+U", "program": "dft", "energy_above_hull_meV_per_atom": 22, "magnetic_order": "antiferromagnetic"}, "notes_on_the_results": {"notes": ["Electrons: 4.83 mₑ along a, 8.44 along b and 490 normal to the ab plane, with a harmonic mean of 9.16. Their density-of-states mass, with all bands and valleys, is 11.3 mₑ. At the edge's own wavevector, the next band of its spin lies 0.01 eV higher. Among the states within 0.1 eV of the edge, that vertical distance falls to zero.", "The magnetic cell is twice as large as the crystal's primitive cell. That folds the bands, so the next band can be the same one, brought from another wavevector."], "on_the_method": {"known_error": "We have no test on magnets or on bands as narrow as its electrons' and holes', whose masses depend strongly on the functional and the U, and whose real carriers often hop as small polarons."}}, "run_times": {"this_property": ["r²SCAN+U single point with band energies, 6 runs (30 atoms, 98 k-points, spin-polarised): from 65 s (bands at 230 k-points) to 4.3 min (bands at 320 k-points) on 16 vCPUs, summing to 14 min.", "BoltzTraP2, band interpolation and Boltzmann transport (30 atoms, 18 bands, 652 irreducible k-points): 29 s on 4 vCPUs (Intel Xeon).", "Together these used 3.8 vCPU-hours."]}}